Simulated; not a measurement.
{"formula": "TiFeRuSn", "space_group": "F-43m", "property": "lattice thermal conductivity", "of": {"temperature_K": 600}, "method": {"name": "the phonons' Boltzmann equation with three-phonon, four-phonon and isotope scattering but none by spins, and wave-like tunnelling between branches, on forces from r²SCAN", "program": "The DFT code, phono3py 4.13 and FourPhonon 1.3, with our own scripts for the force constants", "known_error": "In our test of r²SCAN near 300 K on 44 crystals that are bonded in three dimensions, it lay typically 13% above single crystals' measured values and 50% above polycrystals', and one in ten was off by a factor of 2. None of those was a metal or a magnet, or held hydrogen."}, "notes": ["Fe and Ru are ordered here on sites with like surroundings, over which a real sample may mix them at random. The conductivity is the ordered model's. Scattering by disorder is left out, so the disordered alloy's may be several times lower, above all where it mixes unlike masses.", "The conductivity is a mean over directions, for the perfect lattice as it is at 0 K, whether or not that survives to this temperature.", "The force constants were fitted to the forces in 62 randomly displaced supercells, without the long-range forces of Born charges, for which the crystal's gap in r²SCAN is too narrow.", "The strongest bonds set the cubic forces' share, which says little of a loosely held atom.", "The carriers' medians are weighted by the heat that each mode carries, and that of the free path needn't be the product of the other two. These medians follow whichever modes still carry the heat, so more scattering can raise them.", "Branches are counted from the lowest at each wavevector.", "The phonons' mesh has 3,375 wavevectors, and a listed mode's share of the heat is that of all its equivalent wavevectors together. The modes nearest Γ also stand for the longer waves that the mesh misses, so their shares, and those of the lowest frequencies, depend on the mesh.", "Tunnelling between branches is in the conductivity, and is left out of the shares of the heat and of the medians.", "The grains' walls are taken to scatter every phonon.", "The heat capacity and the diffusivity too are the vibrations' alone.", "Wavevectors q are in the reciprocal axes of the conventional cell.", "The values leave out spin–orbit coupling.", "The remaining notes are on the crystal's structure and ground state.", "r²SCAN puts the magnetic metals Cr, Fe and Co too low in energy beside many of their compounds, so one that has been made can seem unstable, most of all where that element is among its competing phases.", "r²SCAN can choose the wrong magnetic order, or give one to a crystal that really has none."], "caution": "The crystal's structure or ground state is in some doubt; see the notes after the results.", "values": {"conductivity_W_per_m_K": 7.8, "isotopically_pure_conductivity_W_per_m_K": 8.2, "conductivity_in_100_nm_grains_W_per_m_K": 6.0, "frequency_below_which_heat_is_carried_in_100_nm_grains_cm-1": {"50%": 108, "90%": 242}, "percent_of_heat_by_the_lowest_three_branches_in_100_nm_grains": 68, "lattice_thermal_diffusivity_mm2_per_s": 2.8, "isochoric_heat_capacity_MJ_per_m3_K": 2.78, "heat_carriers": {"median_free_path_nm": 20, "median_speed_km_per_s": 2.9, "median_lifetime_ps": 6.3, "percent_of_heat_capacity_that_carries_half_the_heat": 2.7}, "frequency_below_which_heat_is_carried_cm-1": {"50%": 94, "90%": 224}, "percent_of_heat_by_frequency_cm-1": {"0 to 50": 20, "50 to 100": 33, "100 to 150": 19, "150 to 200": 10, "200 to 250": 11, "250 to 300": 7}, "percent_of_heat_by_branch": {"1": 22, "2": 21, "3": 31, "4": 4, "5": 5, "6": 4, "7 to 12": 12}, "modes_that_carry_the_most_heat": [{"branch": 3, "at": "q = (1/15, 1/15, 1/15)", "equivalent_wavevectors": 8, "frequency_cm-1": 37, "speed_km_per_s": 5.9, "lifetime_ps": 30, "percent_of_heat": 4.2}, {"branch": 3, "at": "q = (1/5, 1/15, 1/15)", "equivalent_wavevectors": 24, "frequency_cm-1": 69, "speed_km_per_s": 5.5, "lifetime_ps": 11, "percent_of_heat": 2.9}, {"branch": 1, "at": "q = (1/15, 1/15, 1/15)", "equivalent_wavevectors": 8, "frequency_cm-1": 21, "speed_km_per_s": 3.3, "lifetime_ps": 50, "percent_of_heat": 2.1}, {"branch": 2, "at": "q = (1/15, 1/15, 1/15)", "equivalent_wavevectors": 8, "frequency_cm-1": 21, "speed_km_per_s": 3.3, "lifetime_ps": 50, "percent_of_heat": 2.1}, {"branch": 3, "at": "q = (2/15, 0, 0)", "equivalent_wavevectors": 6, "frequency_cm-1": 42, "speed_km_per_s": 5.7, "lifetime_ps": 24, "percent_of_heat": 2.1}, {"branch": 3, "at": "q = (2/15, 2/15, 0)", "equivalent_wavevectors": 12, "frequency_cm-1": 60, "speed_km_per_s": 5.7, "lifetime_ps": 12, "percent_of_heat": 1.8}, {"branch": 3, "at": "q = (1/3, 1/5, 1/15)", "equivalent_wavevectors": 48, "frequency_cm-1": 118, "speed_km_per_s": 4.5, "lifetime_ps": 5.9, "percent_of_heat": 1.8}, {"branch": 3, "at": "q = (1/5, 1/5, 1/15)", "equivalent_wavevectors": 24, "frequency_cm-1": 90, "speed_km_per_s": 5.2, "lifetime_ps": 8.0, "percent_of_heat": 1.7}], "heat_capacity_weighted_anharmonic_linewidth_percent_of_frequency": 0.74, "cubic_forces_at_classical_thermal_displacements_percent_of_harmonic": 18, "four_phonon_percent_of_heat_carrying_phonons_scattering": 8, "tunnelling_percent_of_conductivity": 2}, "structure": {"cell": {"a": 6.158}, "sites": [["Ti", "4a", 0, 0, 0], ["Fe", "4c", 0.25, 0.25, 0.25], ["Ru", "4d", 0.75, 0.75, 0.75], ["Sn", "4b", 0.5, 0.5, 0.5]], "relaxed_in": "r²SCAN", "starting_structure": "a calculated one from the Open Quantum Materials Database"}, "ground_state": {"method": "r²SCAN", "program": "dft", "energy_above_hull_meV_per_atom": 83, "magnetic_order": "antiferromagnetic"}, "notes_on_the_results": {"notes": ["The forces are those of the antiferromagnetic state that was calculated, at 0 K. Its spins then have less symmetry than the crystal, so the fit averages the force constants over their domains, and misses the harmonic forces by 1.5%. Heat that the spins carry is left out, and so is their scattering of phonons. That scattering would lower the lattice's part, above all where the spins are disordered. In our test at 300 K, MnF₂, MnO and MnTe, and NiO and Fe₂O₃ with a U, came out at 0.7 to 1.4 times their measured conductivities, but Cr₂O₃ at 3.4 times.", "The conductivity would be 11% higher without four-phonon scattering, and 2% lower in the relaxation-time approximation.", "Our own correction for the longest sound waves, which phono3py's mesh samples poorly, gives 7% of the conductivity.", "By the fitted force constants, the lowest optical mode at Γ is 220 cm⁻¹, with 62% of its kinetic energy on Sn, 21% on Ru and 13% on Ti; and the lowest mode of the waves that double the cell, at L, is 117 cm⁻¹, moving the atoms mostly across the wavevector, with 56% of its kinetic energy on Sn and 37% on Ru. A mode can be low because its atoms are heavy, so these shares needn't show which atom is held most loosely.", "A separate calculation of its harmonic spectrum, by frozen waves, found no imaginary mode at its own wavevectors.", "The remaining notes are on the crystal's structure and ground state.", "Calculated moments can open a gap as narrow as this crystal's in one that is really a metal, as r²SCAN's do in TaSe₂, though a real gap may also be wider."]}, "run_times": {"this_property": ["Drawing of randomly displaced supercells: 1 s on 4 vCPUs (AMD EPYC).", "r²SCAN single point, 66 runs (spin-polarised): from 46 s (24 atoms, 54 k-points) to 4.0 min (40 atoms, 80 k-points) on 16 vCPUs, summing to 1.8 h.", "phono3py and FourPhonon, phonon Boltzmann transport with three-phonon scattering and randomly sampled four-phonon processes, after a fit of force constants to given forces (4 atoms, 3,375 three-phonon q-points): 2.8 min on 16 vCPUs (AMD EPYC).", "Together these used 30 vCPU-hours."]}}